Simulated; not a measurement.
{"formula": "CaReO4Cl", "space_group": "C2/m", "property": "Bader charges", "method": {"name": "r²SCAN, with Bader's analysis of the density", "program": "our DFT code", "known_error": "In our tests on over 100 crystals, our DFT code's and VASP's mean charges of an element differed by 0.01 e in the median, and by about 0.3 e at most, in perchlorates, where our DFT code's match a calculation with all the electrons."}, "notes": ["A Bader charge is not an oxidation state: in a salt it's usually smaller, and in an alloy it also counts how the atoms share the space.", "Our own script averages the atoms' charges, and gives any maximum of the density on a bond between two like atoms of a non-metal or metalloid to those atoms.", "The values leave out spin–orbit coupling.", "The remaining notes are on the crystal's structure and ground state.", "The gap in r²SCAN is typically 20 to 30% too narrow, by our tests."], "values": {"mean_charges_e": {"Ca": 1.66, "Re": 2.99, "O": -0.96, "Cl": -0.79}, "mean_basin_volumes_Å3": {"Ca": 12.8, "Re": 12.1, "O": 18.8, "Cl": 35.8}}, "structure": {"cell": {"a": 10.475, "b": 7.403, "c": 8.331, "beta": 115.51}, "sites": [["Ca", "4i", 0.1986, 0, 0.1752], ["Re", "4i", 0.388, 0, 0.7177], ["O", "4i", 0.3252, 0, 0.489], ["O", "4i", 0.4291, 0, 0.185], ["O", "8j", 0.1717, 0.3108, 0.2152], ["Cl", "4i", 0.0585, 0, 0.8206]], "relaxed_in": "r²SCAN", "starting_structure": "a calculated one from the Alexandria database"}, "ground_state": {"method": "r²SCAN", "program": "our DFT code", "energy_above_hull_meV_per_atom": 11, "magnetic_order": "none"}, "notes_on_the_results": {"notes": ["The basins leave out 7% of the cell, where the density is under 0.001 electrons per bohr³."]}, "run_times": {"this_property": ["Our DFT code, r²SCAN single point with Bader charges (14 atoms, 144 k-points): 13 s on 16 vCPUs (Intel Xeon)."]}}